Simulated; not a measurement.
{"formula": "FrNa2Cu3P2", "space_group": "R-3m", "property": "refractive index and optical absorption", "method": {"name": "r²SCAN by independent particles, moved to HSE06's gap, without excitons, local fields, phonons or spin–orbit coupling", "program": "dft", "known_error": "In our tests on 54 crystals with direct gaps over 1.2 eV, it missed the refractive index measured below the gap by 3% on average, while Abbe numbers were about a quarter too high, and absorption near the edge was often only half the measured."}, "notes": ["The onsets share the error of HSE06's gap. In our tests on 80 compounds of Cu or Ag, HSE06 missed the measured gap by 0.35 eV on average, and was usually too narrow.", "Coordinates of k are in the reciprocal axes of the conventional cell.", "The remaining notes are on the crystal's structure and ground state.", "Nearly all the compounds of Fr from which the hull is built are copies of like elements' compounds, so a missing competing phase is likelier than usual."], "caution": "Some of these results are doubtful; see the notes after them.", "structure": {"cell": {"a": 5.208, "c": 24.15}, "sites": [["Fr", "3a", 0, 0, 0], ["Na", "6c", 0, 0, 0.4333], ["Cu", "9d", 0.5, 0, 0.5], ["P", "6c", 0, 0, 0.236]], "relaxed_in": "r²SCAN", "starting_structure": "a guess, made by putting other elements into another crystal's structure, with its cell estimated from like compounds, by learned potentials and a fit to DFT's volumes"}, "values": {"refractive_index_at_long_wavelengths": 2.91, "electronic_permittivity": 8.49, "refractive_index_at_589_nm": 4.15, "refractive_index_at_589_nm_by_polarisation": {"across c": 4.61, "along c": 3.06}, "birefringence_at_long_wavelengths": 0.412, "birefringence_at_589_nm": 1.549, "abbe_number": null, "onset_of_direct_absorption_at_1_per_μm_eV": 1.17, "onset_above_band_gap_eV": 0.01, "onset_of_direct_absorption_at_10_per_μm_eV": 2.09, "direct_absorption_at_589_nm_per_μm": 12, "efficiency_of_an_ideal_solar_cell_0.5_μm_thick_by_direct_absorption_percent": 32.7}, "ground_state": {"method": "r²SCAN", "program": "dft", "energy_above_hull_meV_per_atom": 0, "magnetic_order": "none"}, "notes_on_the_results": {"notes": ["Every transition is moved up by 0.60 eV, which makes the least direct gap 1.16 eV, as in HSE06. That is also its band gap.", "The transition across r²SCAN's least direct gap, at the zone-boundary point k = (0, 0, 1.5), is allowed: its Kane energy 2|p|²/m is 2.54 eV, as a mean over polarisations (3.8 across c and 0.00 along c). That is summed over the 2 transitions within about 0.03 eV of the lowest.", "Some polarisation reaches 1 per μm at 1.16 eV, and at 2.27 eV all of them do, a spread of 1.10 eV. By axis, it is first reached at 1.16 eV across c and 2.27 eV along c.", "Up to 8 eV, the mean ε₂, smoothed by 0.1 eV, has peaks of 11 at 2.4 eV and 7.3 at 4.6 eV.", "Light of 589 nm lies above the direct gap, so the index there is the real part of a complex one, which we haven't tested and which can change fast with the wavelength. The mean index doesn't rise from 656 nm to 486, where it is 3.44 and 2.93, so it has no Abbe number.", "Sunlight (AM1.5G) offers 42.0 mA/cm² above the band gap of 1.16 eV, of which a film 500 nm thick on a mirror, with no reflection at its front, absorbs 41.0. With only the radiative loss of a perfect absorber with that gap, a film's efficiency would be 32.7%. That is as uncertain as the absorption near the edge.", "The shift exceeds the gap that it corrects, so the strength of the absorption near the edge is uncertain.", "The remaining notes are on the crystal's structure and ground state.", "At its size, the gap in r²SCAN is typically 20 to 40% too narrow, by our tests, and can be under half the real one."]}, "run_times": {"this_property": ["HSE06 single point with band energies (8 atoms, 108 k-points, bands at 1 k-point): 26 s on 16 vCPUs (Intel Xeon).", "r²SCAN single point with independent-particle optics, 2 runs (8 atoms, 196 k-points): 20 s (1 k-point for the optics, 13 empty bands) and 7.5 min (36 empty bands, k·p interpolation between the k-points) on 4 vCPUs (Intel Xeon).", "Together these used 38 vCPU-minutes."]}}